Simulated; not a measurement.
{"formula": "Sr2Zn5Ga3", "space_group": "P-4m2", "property": "electric field gradients and quadrupole couplings", "method": {"name": "r²SCAN", "program": "dft", "known_error": "In our tests on 74 crystals, 83 quadrupole couplings of various elements lay typically 10% from the measured ones, and within 25% four times in five, though small ones can be far off."}, "notes": ["The gradients are for atoms at rest. Vzz is the tensor's principal value of largest size. A coupling is the size of eQVzz/h, for the isotope's tabulated quadrupole moment Q (Stone, IAEA, INDC(NDS)-0833, 2021). A site's number counts its element's sites in the structure's order."], "caution": "Some of these results are doubtful; see the notes after them.", "values": {"sites": {"Sr": {"Vzz_1e21_V_per_m2": 2.22, "asymmetry": 0.48, "isotope": "87Sr", "quadrupole_coupling_size_MHz": 16.3, "highest_NQR_line_MHz": 2.67}, "Zn1": {"Vzz_1e21_V_per_m2": -0.72, "asymmetry": 0.0, "isotope": "67Zn", "quadrupole_coupling_size_MHz": 2.12, "highest_NQR_line_MHz": 0.637}, "Zn2": {"Vzz_1e21_V_per_m2": null}, "Zn3": {"Vzz_1e21_V_per_m2": -2.97, "asymmetry": 0.0, "isotope": "67Zn", "quadrupole_coupling_size_MHz": 8.77, "highest_NQR_line_MHz": 2.63}, "Zn4": {"Vzz_1e21_V_per_m2": -0.24, "asymmetry": 0.06, "isotope": "67Zn", "quadrupole_coupling_size_MHz": 0.719, "highest_NQR_line_MHz": 0.216}, "Ga1": {"Vzz_1e21_V_per_m2": -3.89, "asymmetry": 0.0, "Vzz_axis": "along c", "isotope": "69Ga", "quadrupole_coupling_size_MHz": 16.1, "highest_NQR_line_MHz": 8.03}, "Ga2": {"Vzz_1e21_V_per_m2": -0.9, "asymmetry": 0.4, "Vzz_axis": "at right angles to c", "isotope": "69Ga", "quadrupole_coupling_size_MHz": 3.72, "highest_NQR_line_MHz": 1.91}}}, "structure": {"cell": {"a": 4.35, "c": 10.655}, "sites": [["Sr", "2g", 0, 0.5, 0.2489], ["Zn", "1a", 0, 0, 0], ["Zn", "1b", 0.5, 0.5, 0], ["Zn", "1c", 0.5, 0.5, 0.5], ["Zn", "2g", 0, 0.5, 0.8752], ["Ga", "1d", 0, 0, 0.5], ["Ga", "2g", 0, 0.5, 0.636]], "relaxed_in": "r²SCAN", "starting_structure": "a calculated one from the Alexandria database"}, "ground_state": {"method": "r²SCAN", "program": "dft", "energy_above_hull_meV_per_atom": 45, "magnetic_order": "none"}, "notes_on_the_results": {"notes": ["In 10²¹ V/m², Vzz comes out as −0.25 (asymmetry 0.00) at Zn2. That isn't given as a value, since it changes much with the k-points.", "At Ga2, a coarser mesh of k-points changes the gradient by 7%.", "By Löwdin's projections, Ga1's p orbital along the axis of Vzz holds 0.78 electrons, and the two across it 0.75 each on average; Ga2's p orbital along the axis of Vzz holds 0.99 electrons, and the two across it 0.84 each on average. These counts move charge from anions to cations, so they compare only between sites with like neighbours, and to about 0.03 electron. In our tests an imbalance of under 0.2 electron followed the gradient poorly.", "At Sr, Zn1, Zn3 and Zn4, a coarser mesh of k-points may change the gradient by up to a quarter, or by 0.04 × 10²¹ V/m² where it is small."]}, "run_times": {"this_property": ["r²SCAN single point with electric field gradients, 2 runs (10 atoms): 15 s (968 k-points) and 30 s (1,960 k-points) on 16 vCPUs (AMD EPYC).", "r²SCAN single point (10 atoms, 432 k-points): 37 s on 4 vCPUs (AMD EPYC).", "Together these used 14 vCPU-minutes."]}}